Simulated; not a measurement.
{"formula": "KSnSe3", "space_group": "P-1", "property": "Bader charges", "method": {"name": "r²SCAN+rVV10, with Bader's analysis of the density", "program": "our DFT code", "known_error": "In our tests on over 100 crystals, our DFT code's and VASP's mean charges of an element differed by 0.01 e in the median, and by about 0.3 e at most, in perchlorates, where our DFT code's match a calculation with all the electrons."}, "notes": ["Sites are numbered by element in the order of the structure's list, and are given only where an element's atoms differ by 0.05 e or more.", "A Bader charge is not an oxidation state: in a salt it's usually smaller, and in an alloy it also counts how the atoms share the space.", "Our own script averages the atoms' charges, and gives any maximum of the density on a bond between two like atoms of a non-metal or metalloid to those atoms.", "The values leave out spin–orbit coupling."], "caution": "The crystal's structure or ground state is in some doubt; see the notes after the results.", "values": {"mean_charges_e": {"K": 0.84, "Sn": 1.33, "Se": -0.72}, "charges_of_unlike_sites_e": {"Se1": -0.86, "Se2": -0.85, "Se3": -0.46}, "mean_basin_volumes_Å3": {"K": 23.0, "Sn": 18.8, "Se": 36.6}}, "structure": {"cell": {"a": 6.936, "b": 6.68, "c": 8.222, "alpha": 115.42, "beta": 97.87, "gamma": 109.74}, "sites": [["K", "2i", 0.1173, 0.1553, 0.3533], ["Sn", "2i", 0.2982, 0.5956, 0.0742], ["Se", "2i", -0.0183, 0.534, 0.2337], ["Se", "2i", 0.3687, 0.2396, 0.0556], ["Se", "2i", 0.4247, -0.0101, 0.6207]], "relaxed_in": "r²SCAN+rVV10", "starting_structure": "a calculated one, made by putting other elements into a structure from the Materials Project or the Crystallography Open Database and relaxing it with the learned potential PET-OMat"}, "ground_state": {"method": "r²SCAN+rVV10", "program": "our DFT code", "energy_above_hull_meV_per_atom": 24, "magnetic_order": "none"}, "notes_on_the_results": {"notes": ["The remaining notes are on the crystal's structure and ground state.", "At its size, the gap in r²SCAN+rVV10 is typically 20 to 40% too narrow, by our tests, and can be under half the real one."]}, "run_times": {"this_property": ["Our DFT code, r²SCAN+rVV10 single point with Bader charges (10 atoms, 144 k-points): 22 s on 16 vCPUs (Intel Xeon)."]}}